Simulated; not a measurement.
{"formula": "NaBiIn4S8", "space_group": "R3m", "property": "effective masses", "method": {"name": "r²SCAN+rVV10 without spin–orbit coupling or phonons, as the bare bands' conductivity masses, averaged over each edge's carriers at 300 K", "program": "The DFT code and BoltzTraP2 26.3.1"}, "notes": ["A carrier's mass is the harmonic mean over directions.", "The distance to the next band is the least at one k-point, among the states within 0.1 eV of the edge.", "Spin–orbit coupling on its heavy atoms can change the masses markedly.", "Coordinates of k are in the reciprocal axes of the conventional cell.", "The remaining notes are on the crystal's structure and ground state.", "Without spin–orbit coupling, the gap in r²SCAN+rVV10 of a compound of Pb, Bi or Po can be far wider than the real one, as it is in PbTe and Bi₂Te₃."], "caution": "Some of these results are doubtful; see the notes after them.", "values": {"electron_mass_mₑ": 0.18, "electron_masses_by_direction_mₑ": {"in the ab plane": 0.19, "along c": 0.15}, "electron_density_of_states_mass_mₑ": 0.17, "effective_density_of_conduction_states_at_300_K_per_cm3": 1.8e+18, "conduction_bottom_at": "Γ", "distance_to_the_next_conduction_band_eV": 1.18, "hole_mass_mₑ": 1.3, "hole_masses_by_direction_mₑ": {"in the ab plane": 1.9, "along c": 0.79}, "hole_density_of_states_mass_mₑ": 5.4, "effective_density_of_valence_states_at_300_K_per_cm3": 3.1e+20, "valence_top_at": "near k = (0.23, 0.2, 1.48)", "distance_to_the_next_valence_band_eV": 0.63}, "structure": {"cell": {"a": 7.79, "c": 19.385}, "sites": [["Na", "3a", 0, 0, 0], ["Bi", "3a", 0, 0, 0.3645], ["In", "3a", 0, 0, 0.7493], ["In", "9b", 0.1593, 0.8407, 0.2062], ["S", "3a", 0, 0, 0.1328], ["S", "3a", 0, 0, 0.6151], ["S", "9b", 0.1608, 0.8392, 0.4642], ["S", "9b", 0.1761, 0.8239, 0.947]], "relaxed_in": "r²SCAN+rVV10", "starting_structure": "a calculated one from the Alexandria database"}, "ground_state": {"method": "r²SCAN+rVV10", "program": "dft", "energy_above_hull_meV_per_atom": 51, "magnetic_order": "none"}, "notes_on_the_results": {"notes": ["The gap of these bands, 0.29 eV, is well under HSE06's with spin–orbit coupling, 0.64, so a light band's mass is probably too light."], "on_the_method": {"known_error": "These bands' gap is far from HSE06's, which our tests don't cover, and a light band's mass can then be off by a factor of two or more."}}, "run_times": {"this_property": ["r²SCAN+rVV10 single point with band energies, 6 runs (14 atoms, 4×4×4 k-mesh): from 9 s (bands at 28 k-points) to 21 s (bands at 152 k-points) on 16 vCPUs, summing to 84 s.", "r²SCAN+rVV10 single point with band energies (14 atoms, 4×4×4 k-mesh, bands at 1 k-point): 19 s on 4 vCPUs (Intel Xeon).", "BoltzTraP2, band interpolation and Boltzmann transport (14 atoms, 2 bands, 440 irreducible k-points): 16 s on 4 vCPUs (AMD EPYC).", "Together these used 25 vCPU-minutes."]}}